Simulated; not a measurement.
{"formula": "TiO2", "space_group": "C2/m", "property": "point defect", "of": {"defect": "Cl on O's site", "site": ["O", "4i", 0.133, 0, 0.5036]}, "method": {"name": "HSE06 supercell at one k-point, with the atoms held where r²SCAN left them after a search in PBEsol, and corrected for its size", "program": "VASP 6.6.1, with our DFT code for the band gap and the permittivities, and pydefect 0.10.1 for the correction", "known_error": "Twenty donors' levels were 0.13 eV from measured ones on average, but the eight deeper than 0.1 eV were 0.3 off and the worst 1.2."}, "notes": ["Only the nearest neighbours are listed, so longer bonds may be left out.", "In such a compound of Ti, HSE06's gap may be too wide as well as too narrow, and the levels' depths err with it.", "The remaining notes are on the crystal's structure and ground state.", "In a wide-gap oxide of Ti, V, Nb, Ta, Mo or W, the gap in r²SCAN is typically 0 to 15% below the measured edge of absorption, by our tests."], "caution": "Some of these results are doubtful; see the notes after them.", "values": {"host_band_gap_eV": 4.38, "stable_charges": [1, 0], "further_charges_may_be_stable": true, "transition_levels": [{"charges": "+1/0", "above_valence_band_eV": 3.91, "below_conduction_band_eV": 0.47}]}, "structure": {"cell": {"a": 12.187, "b": 3.733, "c": 6.561, "beta": 107.01}, "sites": [["Ti", "4i", 0.1007, 0, 0.2097], ["Ti", "4i", 0.1944, 0, 0.7827], ["O", "4i", 0.0583, 0, 0.8705], ["O", "4i", 0.133, 0, 0.5036], ["O", "4i", 0.264, 0, 0.1531], ["O", "4i", 0.3615, 0, 0.7942]], "relaxed_in": "r²SCAN", "starting_structure": "a calculated one from the Materials Project"}, "ground_state": {"method": "r²SCAN", "program": "our DFT code", "energy_above_hull_meV_per_atom": 0, "magnetic_order": "none"}, "notes_on_the_results": {"notes": ["Charges from +1 to −1 were calculated, in a supercell of 96 atoms whose images lie 9.9 Å apart. There, at one mean-value k-point, away from Γ, VASP relaxed ten defect structures with PBEsol, and then, with r²SCAN, the best at each charge that the defect held. A relaxation stops, often at its first step in the second functional, once it is predicted to gain under 4 meV more in the first or 8 meV in the second, and that gain is counted. One that runs out of steps may have up to 50 meV left. The size correction (after Kumagai and Oba) uses a static permittivity of 26 to 32 by axis. Of three sites it is on the one that is lowest at a charge of +1, by 0.85 and 1.34 eV in PBEsol. Its other charges were started only there, and on another site its levels may differ. Of the four sites that O has, only three were calculated.", "VASP then ran HSE06 on two of the defect's structures and on the perfect cell, with the atoms held. Those are the states that were stable in r²SCAN or might become so, and the hybrid hasn't tested any other charge. The valence-band top is the perfect cell's highest level, moved by r²SCAN's step from its k-point to the true top, and the gap of 4.4 eV is HSE06's by our DFT code.", "As the Fermi level rises through the gap, the defect's charge goes from +1 to 0. (+1/0) lies 3.91 eV above the valence-band top and 0.47 eV below the conduction-band bottom. No negative state was found to be stable in the gap (but no starting structure put a second electron into the first one's distortion).", "Counting from the valence-band top, the study from r²SCAN's energies, in the same gap, has (+1/0) at 3.93 eV. That study's energy at a charge of 0 isn't plain r²SCAN's, whose self-interaction tends to spread a carrier. The trapped electron's energy is taken from its orbital, as calculated in the same structure without that carrier.", "At a charge of +1, it has 2 Ti at 2.25 to 2.32 Å and 1 O at 2.68 Å, where O had 2 Ti at 1.76 to 1.85 Å and 1 O at 2.81 Å, and lies 0.4 Å off the site. At a charge of 0, with one unpaired electron and 75% of the atoms' spin on one Ti, it has 2 Ti at 2.28 Å and 2 O at 2.71 to 2.76 Å, where O had 2 Ti at 1.76 to 1.85 Å and 2 O at 2.81 to 2.85 Å, and lies 0.4 Å off the site.", "With self-interaction taken out, the study in r²SCAN traps an electron 0.45 eV from the conduction-band bottom, at a charge of 0. Methods can differ by half an eV or more on such a carrier, even on one structure.", "At a charge of −1 the extra electrons spread widely from each of the search's usual starting structures that settled in PBEsol, whose conduction band lies too low. So four distorted starting structures were relaxed again at a k-point where that band lies 0.13 eV higher. None gave a settled structure with those electrons localised in the gap. A DX centre isn't ruled out.", "Another form of this crystal is 2 meV per atom lower, so this one may be unstable to a distortion that this supercell can't hold."]}, "run_times": {"this_property": ["Our DFT code, r²SCAN single point (12 atoms, 72 k-points): 7 s on 4 vCPUs (AMD EPYC).", "Our DFT code, HSE06 single point with band energies (12 atoms, 36 k-points, bands at 6 k-points): 52 s on 16 vCPUs (AMD EPYC).", "Our DFT code, r²SCAN single point with band energies (12 atoms, 135 k-points, bands at 4 k-points): 7 s on 4 vCPUs (AMD EPYC).", "Our DFT code, r²SCAN DFPT Γ-point phonons, permittivity and Born charges with their ground state (12 atoms, 72 k-points, further k-points of its own for the field's response): 17 s on 16 vCPUs (AMD EPYC).", "pydefect, finite-size charge corrections, 16 runs: 2 to 3 s each on 4 vCPUs, summing to 38 s.", "Its runs, timed or not, include those on the perfect crystal, and the semilocal search for the defect's structures."]}}